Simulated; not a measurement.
{"formula": "TiP4", "space_group": "C2/c", "property": "plasma frequency and Fermi velocity", "method": {"name": "r²SCAN", "program": "The DFT code and BoltzTraP2 26.3.1", "known_error": "In our tests on 28 metals, its plasma frequencies missed the measured ones by 13% in the median and were mostly too high, most of all in the magnets Fe and FeSn, at 1.7 and 2.6 times the measured."}, "notes": ["BoltzTraP2 interpolated the bands from 818 irreducible k-points. The sums over the Fermi surface are at 300 K, without spin–orbit coupling, averaged over magnetic domains. The plasma frequency is Drude's, unscreened. All electrons are taken to have one mean free path λ, which isn't calculated. Correlations that make electrons heavier are left out.", "These are the figures of the magnetic order that is given, and can change much with that order.", "The remaining notes are on the crystal's structure and ground state.", "r²SCAN can give a metal moments that are too large, or that the real one lacks, and can choose the wrong order."], "caution": "The crystal's structure or ground state is in some doubt; see the notes after the results.", "values": {"plasma_frequency_eV": 2.02, "rms_fermi_velocity_1e5_m_per_s": 2.84, "resistivity_times_mean_free_path_1e-16_ohm_m2": 37.2, "lowest_plasma_frequency_eV": 1.19, "highest_plasma_frequency_eV": 2.78, "resistivity_times_mean_free_path_along_best_axis_1e-16_ohm_m2": 22.0, "resistivity_times_mean_free_path_along_worst_axis_1e-16_ohm_m2": 80.3}, "structure": {"cell": {"a": 5.361, "b": 11.403, "c": 6.118, "beta": 112}, "sites": [["Ti", "4e", 0, 0.0641, 0.25], ["P", "8f", 0.2211, 0.2715, 0.8135], ["P", "8f", 0.2205, 0.4068, 0.3182]], "relaxed_in": "r²SCAN", "starting_structure": "a calculated one from the Alexandria database"}, "ground_state": {"method": "r²SCAN", "program": "dft", "energy_above_hull_meV_per_atom": 55, "magnetic_order": "antiferromagnetic"}, "notes_on_the_results": {"notes": ["The plasma frequency is 2.78 eV at 6° from c, 1.77 along b and 1.19 at 6° from the normal to the bc plane, with a root mean square of 2.02. On their own k-mesh, these sums have 0.34 states per eV and atom at the Fermi level.", "The resistivity times λ is 22.0 × 10⁻¹⁶ Ω m² at 5° from c, 44.2 along b and 80.3 at 5° from the normal to the bc plane, with a harmonic mean of 37.2.", "The remaining notes are on the crystal's structure and ground state.", "In its magnetic order, a distortion strains the crystal by up to 0.4% and shifts atoms by up to 0.01 Å, which is averaged out in the structure that is given."]}, "run_times": {"this_property": ["r²SCAN single point with band energies, 6 runs (20 atoms, 320 k-points, spin-polarised): from 51 s (bands at 110 k-points) to 73 s (bands at 320 k-points) on 16 vCPUs (AMD EPYC), summing to 6.0 min.", "BoltzTraP2, band interpolation and Boltzmann transport, 3 runs (20 atoms, 14 bands): from 2 s (110 irreducible k-points) to 6 s (818 irreducible k-points) on 4 vCPUs (AMD EPYC), summing to 12 s.", "Together these used 98 vCPU-minutes."]}}